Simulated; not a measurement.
{"formula": "KI", "space_group": "Fm-3m", "property": "the optical frequencies, with the atoms that move in each", "method": {"name": "lattice dynamics at Γ, starting from the crystal as relaxed in HSEsol", "program": "our DFT code", "run_in": "HSEsol", "as_run": ["Our DFT code calculated the vibrations at Γ by perturbation theory in HSEsol, for the relaxed crystal."], "in_general": "The harmonic frequencies at the zone centre of the primitive cell are calculated in the ground state's own method and magnetic order, for a metal or an insulator. They leave out the longitudinal shift, anharmonicity and the rest of the zone, so they can't show that a crystal is stable. Against 15 or more crystals' measurements, r²SCAN's and HSE06's highest frequency was typically 2 or 3% off, more if soft. Our DFT code gives the force constants, or VASP the forces on displaced atoms, from which our own scripts take them. The scripts impose the crystal's symmetry and the acoustic sum rule, and find the modes."}, "notes": ["Our DFT code calculated the vibrations at Γ by perturbation theory in HSEsol, for the relaxed crystal."], "values": {"lowest_optical_vibration_at_Γ_in_cm⁻¹": 99, "highest_vibration_at_Γ_without_the_longitudinal_shift_in_cm⁻¹": 99}, "structure": {"cell": {"a": 7.024}, "sites": [["K", "4a", 0, 0, 0], ["I", "4b", 0.5, 0.5, 0.5]], "relaxed_in": "HSEsol", "starting_structure": "a measured one from the Crystallography Open Database"}, "notes_on_the_results": {"notes": ["Optical vibrations at Γ in cm⁻¹: 99 (×3). Its kinetic energy is 76% K and 24% I. In a polar crystal these are the transverse frequencies.", "Each element's frequency in cm⁻¹, if one of its atoms moved in every primitive cell, all in step, with the other atoms held, as a root mean square over sites and directions: K 87 and I 48. The root mean square of all the frequencies at Γ, with the three acoustic ones as zero, is 70 cm⁻¹."]}, "run_times": {"this_calculation": ["Our DFT code, HSEsol DFPT Γ-point phonons with their ground state (2 atoms, 5×5×5 k-mesh): 28 s on 16 vCPUs (Intel Xeon)."]}}